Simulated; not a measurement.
{"formula": "Na3Mn2TiSe6", "space_group": "C2/m", "property": "electric field gradients and quadrupole couplings", "method": {"name": "r²SCAN", "program": "dft", "known_error": "In our tests on 74 crystals, none a known magnet or with a U, 83 quadrupole couplings lay typically 10% from the measured ones, but small ones can be far off, and in four salts with nearly degenerate d orbitals Fe's Mössbauer splittings were mostly 1.6 to 3 times too large."}, "notes": ["The gradients are for atoms at rest. Vzz is the tensor's principal value of largest size. A coupling is the size of eQVzz/h, for the isotope's tabulated quadrupole moment Q (Stone, IAEA, INDC(NDS)-0833, 2021). A site's number counts its element's sites in the structure's order.", "The gradients are those of the magnetic state, whose order, uneven filling of the orbitals or slight distortion can give a site a gradient or an asymmetry that the structure's symmetry forbids. Where it makes a site's atoms differ, the largest is given. An NQR line leaves out the hyperfine field of that order, which would split it.", "The remaining notes are on the crystal's structure and ground state.", "Without a U, r²SCAN can turn an insulating sulfide or selenide with moments into a metal, as r²SCAN did GaV₄S₈ in our tests, though most such metals had no gap in HSE06 either.", "r²SCAN can give a metal moments that are too large, or that the real one lacks, and can choose the wrong order."], "caution": "Some of these results are doubtful; see the notes after them.", "structure": {"cell": {"a": 6.57, "b": 11.554, "c": 7.175, "beta": 107.52}, "sites": [["Na", "2a", 0, 0, 0], ["Na", "4g", 0, 0.33, 0], ["Mn", "4h", 0, 0.1654, 0.5], ["Ti", "2d", 0, 0.5, 0.5], ["Se", "4i", 0.2486, 0, 0.7127], ["Se", "8j", 0.2358, 0.3376, 0.7092]], "relaxed_in": "r²SCAN", "starting_structure": "a calculated one from the Alexandria database"}, "values": {"sites": {"Na1": {"Vzz_1e21_V_per_m2": -0.39, "asymmetry": 0.67, "Vzz_axis": "at 41° to its shortest bond (to Se)", "isotope": "23Na", "quadrupole_coupling_size_MHz": 0.984, "highest_NQR_line_MHz": 0.527}, "Na2": {"Vzz_1e21_V_per_m2": -0.35, "asymmetry": 0.1, "Vzz_axis": "at 39° to its shortest bond (to Se)", "isotope": "23Na", "quadrupole_coupling_size_MHz": 0.869, "highest_NQR_line_MHz": 0.435}, "Mn": {"Vzz_1e21_V_per_m2": 0.34, "asymmetry": 0.68, "isotope": "55Mn", "quadrupole_coupling_size_MHz": 2.69, "highest_NQR_line_MHz": 0.75}, "Ti": {"Vzz_1e21_V_per_m2": -0.93, "asymmetry": 0.13, "isotope": "49Ti", "quadrupole_coupling_size_MHz": 5.57, "highest_NQR_line_MHz": 1.19}, "Se1": {"Vzz_1e21_V_per_m2": -4.16, "asymmetry": 0.65}, "Se2": {"Vzz_1e21_V_per_m2": 4.12, "asymmetry": 0.96}}}, "ground_state": {"method": "r²SCAN", "program": "dft", "energy_above_hull_meV_per_atom": 5, "magnetic_order": "ferromagnetic", "kind_of_order_is_decided_in_this_method": false}, "notes_on_the_results": {"notes": ["At Mn, Ti, Se1 and Se2, a coarser mesh of k-points may change the gradient by up to a quarter, or by 0.04 × 10²¹ V/m² where it is small.", "Where the asymmetry is near 1, Vzz's sign and axis say little.", "The remaining notes are on the crystal's structure and ground state.", "The magnetic order is undecided, since the lowest states are too close to rank with confidence."]}, "run_times": {"this_property": ["r²SCAN single point with electric field gradients, 2 runs (12 atoms, spin-polarised): 28 s (384 k-points) and 2.2 min (800 k-points) on 16 vCPUs."]}}